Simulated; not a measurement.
{"formula": "LaYNi2", "space_group": "Amm2", "property": "Bader charges", "method": {"name": "r²SCAN, with Bader's analysis of the density", "program": "our DFT code", "known_error": "In our tests on over 100 crystals, our DFT code's and VASP's mean charges of an element differed by 0.01 e in the median, and by about 0.3 e at most, in perchlorates, where our DFT code's match a calculation with all the electrons."}, "notes": ["A Bader charge is not an oxidation state: in a salt it's usually smaller, and in an alloy it also counts how the atoms share the space.", "Our own script averages the atoms' charges, and gives any maximum of the density on a bond between two like atoms of a non-metal or metalloid to those atoms.", "Electrons between the atoms, as in an electride, count as an atom's unless the density has a maximum there."], "structure": {"cell": {"a": 4.357, "b": 3.765, "c": 10.365}, "sites": [["La", "2a", 0, 0, 0], ["Y", "2b", 0.5, 0, 0.2734], ["Ni", "2a", 0, 0, 0.7124], ["Ni", "2b", 0.5, 0, 0.569]], "relaxed_in": "r²SCAN", "starting_structure": "a calculated one from the Alexandria database"}, "values": {"mean_charges_e": {"La": 1.11, "Y": 1.49, "Ni": -1.3}, "mean_basin_volumes_Å3": {"La": 23.4, "Y": 17.3, "Ni": 22.1}}, "ground_state": {"method": "r²SCAN", "program": "our DFT code", "energy_above_hull_meV_per_atom": 16, "magnetic_order": "none"}, "run_times": {"this_property": ["Our DFT code, r²SCAN single point with Bader charges (4 atoms, 2,700 k-points): 59 s on 4 vCPUs (AMD EPYC)."]}}